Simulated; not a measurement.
{"formula": "ScPd4Sn", "space_group": "C2/m", "property": "Bader charges", "method": {"name": "r²SCAN, with Bader's analysis of the density", "program": "our DFT code", "known_error": "In our tests on over 100 crystals, our DFT code's and VASP's mean charges of an element differed by 0.01 e in the median, and by about 0.3 e at most, in perchlorates, where our DFT code's match a calculation with all the electrons."}, "notes": ["Sites are numbered by element in the order of the structure's list, and are given only where an element's atoms differ by 0.05 e or more.", "A Bader charge is not an oxidation state: in a salt it's usually smaller, and in an alloy it also counts how the atoms share the space.", "Our own script averages the atoms' charges, and gives any maximum of the density on a bond between two like atoms of a non-metal or metalloid to those atoms.", "Electrons between the atoms, as in an electride, count as an atom's unless the density has a maximum there.", "The values leave out spin–orbit coupling."], "structure": {"cell": {"a": 4.69, "b": 8.999, "c": 4.735, "beta": 97.8}, "sites": [["Sc", "2a", 0, 0, 0], ["Pd", "4g", 0, 0.3385, 0], ["Pd", "4h", 0, 0.1622, 0.5], ["Sn", "2d", 0, 0.5, 0.5]], "relaxed_in": "r²SCAN", "starting_structure": "a calculated one from the Alexandria database"}, "values": {"mean_charges_e": {"Sc": 1.65, "Pd": -0.55, "Sn": 0.55}, "charges_of_unlike_sites_e": {"Pd1": -0.58, "Pd2": -0.51}, "mean_basin_volumes_Å3": {"Sc": 10.0, "Pd": 18.0, "Sn": 16.9}}, "ground_state": {"method": "r²SCAN", "program": "our DFT code", "energy_above_hull_meV_per_atom": 49, "magnetic_order": "none"}, "run_times": {"this_property": ["Our DFT code, r²SCAN single point with Bader charges (6 atoms, 972 k-points): 40 s on 4 vCPUs (AMD EPYC)."]}}